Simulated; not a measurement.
{"formula": "SmPS4", "space_group": "I4_1/acd", "property": "electric field gradients and quadrupole couplings", "method": {"name": "r²SCAN", "program": "our DFT code", "known_error": "In our tests on 74 crystals, 83 quadrupole couplings of various elements lay typically 10% from the measured ones, and within 25% four times in five, though small ones can be far off."}, "notes": ["The gradients are for atoms at rest. Vzz is the tensor's principal value of largest size. A coupling is the size of eQVzz/h, for the isotope's tabulated quadrupole moment Q (Stone, IAEA, INDC(NDS)-0833, 2021). A site's number counts its element's sites in the structure's order.", "Any hyperfine field from the 4f moments of Sm is left out.", "The remaining notes are on the crystal's structure and ground state.", "Sm is calculated as trivalent, with its 4f electrons held in the core, so their moment and levels are left out. Its PAW file is pslibrary's, regenerated with an added f projector that was set by agreement with VASP.", "Sm's empty 4f level may really lie below the conduction band, and narrow the gap.", "The gap in r²SCAN is usually too narrow, unless a real 4f level lies inside it."], "caution": "Some of these results are doubtful; see the notes after them.", "structure": {"origin_choice": 2, "cell": {"a": 10.862, "c": 19.284}, "sites": [["Sm", "8a", 0, 0.25, 0.375], ["Sm", "8b", 0, 0.25, 0.125], ["P", "16e", 0.0377, 0, 0.25], ["S", "32g", 0.0666, 0.0027, 0.8378], ["S", "32g", 0.0906, 0.1131, 0.0024]], "relaxed_in": "r²SCAN", "starting_structure": "a calculated one from the Materials Project"}, "values": {"sites": {"Sm1": {"Vzz_1e21_V_per_m2": null}, "Sm2": {"Vzz_1e21_V_per_m2": null}, "P": {"Vzz_1e21_V_per_m2": 0.35, "asymmetry": 0.96}, "S1": {"Vzz_1e21_V_per_m2": 16.4, "asymmetry": 0.32, "Vzz_axis": "towards a neighbouring P", "isotope": "33S", "quadrupole_coupling_size_MHz": 27.4, "highest_NQR_line_MHz": 14.0}, "S2": {"Vzz_1e21_V_per_m2": 17.3, "asymmetry": 0.13, "Vzz_axis": "at right angles to c (towards a neighbouring P)", "isotope": "33S", "quadrupole_coupling_size_MHz": 29.0, "highest_NQR_line_MHz": 14.5}}}, "ground_state": {"method": "r²SCAN", "program": "our DFT code", "energy_above_hull_meV_per_atom": 0, "magnetic_order_without_4f_moments": "none"}, "notes_on_the_results": {"notes": ["In 10²¹ V/m², Vzz comes out as +3.32 (asymmetry 0.00) at Sm1 and +4.15 (asymmetry 0.14) at Sm2. That isn't given as a value, since the 4f electrons are frozen as a round shell, which leaves out their own gradient.", "By Löwdin's projections, S1's p orbital along the axis of Vzz holds 1.20 electrons, and the two across it 1.69 each on average; S2's p orbital along the axis of Vzz holds 1.19 electrons, and the two across it 1.70 each on average. These counts move charge from anions to cations, so they compare only between sites with like neighbours, and to about 0.03 electron. In our tests such counts followed large changes of a gradient, but not always those of about 10%.", "Where the asymmetry is near 1, Vzz's sign and axis say little.", "The remaining notes are on the crystal's structure and ground state.", "Learned potentials relaxed some other structures of this formula and put them higher, and DFT didn't calculate them, so one may still be lower."]}, "run_times": {"this_property": ["Our DFT code, r²SCAN single point with electric field gradients (48 atoms, 32 k-points): 23 s on 16 vCPUs (Intel Xeon).", "Our DFT code, r²SCAN single point (48 atoms, 32 k-points): 36 s on 16 vCPUs (Intel Xeon).", "Together these used 16 vCPU-minutes."]}}